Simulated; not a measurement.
{"formula": "Cs2KPa3S8", "space_group": "Cm", "property": "relaxed structure and formation energy", "method": {"name": "r²SCAN+rVV10", "program": "dft", "known_error": "On compounds of Pa to Cm in our tests, with or without rVV10, it missed over 50 measured formation enthalpies by 0.07 to 0.08 eV per atom and 147 volumes by 2.2% on average. Its competing phases and elements may have used any of our builds. Put on one zero, their energies agreed within 0.13 meV per atom in nine of ten, but about one magnetic run in fifty ended in another state."}, "notes": ["The values with spin–orbit coupling rest on a further run, with no atom moved and the spins started along c. All the others leave it out. With Pa to Cm we haven't tested the coupling's effect on the formation energy against measurement, and it can differ much between functionals and between programs.", "The hull is built from a list of measured and predicted phases of these elements, in the same method. Most of those were relaxed by a learned potential and then loosely by DFT, which in a few left the potential's cell as it was.", "In our tests the cohesive energies of Th to Cm missed by up to 1 eV per atom.", "The states at the Fermi level are averaged over about 0.1 eV.", "A label such as Cs1 counts that element's sites, in the structure's order.", "The formation energy is relative to bcc Cs, bcc K, tetragonal Pa and orthorhombic S₈.", "Our list of phases has no other structure of this formula, so none was compared.", "Few compounds of Pa have been made, so a missing competing phase is likelier than usual.", "A partly filled 5f shell has several states in r²SCAN, and a calculation can end in one that is up to 0.1 eV per atom above the lowest, with another gap and another ranking of the magnetic orders. An order of the 5f electrons can distort a crystal far more here than it really does: in our tests it strained a cubic one by 3.5%.", "The moments on protactinium are the spins alone, without the orbital moment, which opposes the spin and is usually as large or larger. The real moments on protactinium, and their order, may be quite different, or they may vanish.", "Protactinium has no stable isotope, so this crystal is radioactive.", "r²SCAN+rVV10 can give a metal moments that are too large, or that the real one lacks, and can choose the wrong order."], "caution": "Some of these results are doubtful; see the notes after them.", "values": {"formation_energy_eV_per_atom": -1.738, "energy_above_hull_meV_per_atom": 115, "cohesive_energy_eV_per_atom": 5.14, "band_gap_eV": 0.0, "states_at_fermi_level_per_eV_per_atom": 0.32, "unenhanced_sommerfeld_coefficient_mJ_per_K2_per_mol_of_atoms": 0.75, "density_g_per_cm3": 4.36, "volume_Å3_per_atom": 34.16, "magnetic_order": "ferromagnetic", "kind_of_order_is_decided_in_this_method": false, "net_moment_μB_per_formula_unit": 2.0, "formation_energy_with_spin_orbit_eV_per_atom": -1.746, "band_gap_with_spin_orbit_eV": 0.0, "states_at_fermi_level_with_spin_orbit_per_eV_per_atom": 0.36, "dimensions_of_bonding": 3, "is_polar": true, "nearest_neighbours_Å": {"Pa–S": 2.65, "K–S": 3.05, "Cs–S": 3.28}, "neighbours": {"Cs1": "6 S (2 at 3.42, 2 at 3.43 and 2 at 3.45 Å)", "Cs2": "4 S (3 at 3.28 and 1 at 3.36 Å) [CsS₄, with angles of 82, 89, 122 and 130°]", "K": "4 S (1 at 3.05, 2 at 3.08 and 1 at 3.59 Å) [KS₄, with angles of 89, 97, 117 and 125°]", "Pa1": "6 S at 2.69 to 2.81 Å [PaS₆ octahedron, angles 80 to 99°]", "Pa2": "6 S at 2.65 to 2.80 Å [PaS₆ octahedron, angles 81 to 98°]", "S1": "3 Pa (2 at 2.77 and 1 at 2.78 Å) and 1 Cs at 3.36 Å", "S2 and S5": "2 Pa at 2.65 to 2.69 Å (100 to 102° apart) and 2 Cs at 3.28 to 3.45 Å", "S3 and S6": "2 Pa at 2.67 to 2.71 Å (98 to 101° apart), 1 K at 3.05 to 3.08 Å and 1 Cs at 3.42 to 3.45 Å", "S4": "3 Pa (2 at 2.80 and 1 at 2.81 Å) and 1 K at 3.59 Å"}, "lowest_mixture_of_other_formulas": [{"formula": "Cs2Pa2S5", "space_group": "Cmce", "share_of_atoms": 0.429, "formation_energy_eV_per_atom": -1.855, "structure_is_from": "OQMD"}, {"formula": "CsPaS3", "space_group": "Pm-3m", "share_of_atoms": 0.238, "formation_energy_eV_per_atom": -1.846, "structure_is_from": "Alexandria"}, {"formula": "KPa2S5", "space_group": "P2_1/c", "share_of_atoms": 0.191, "formation_energy_eV_per_atom": -1.89, "structure_is_by_analogy": true}, {"formula": "K2PaS3", "space_group": "C2/m", "share_of_atoms": 0.143, "formation_energy_eV_per_atom": -1.804, "structure_is_from": "Alexandria"}], "energy_above_that_mixture_meV_per_atom": 115}, "structure": {"cell": {"a": 14.473, "b": 8.113, "c": 9.32, "beta": 119.09}, "sites": [["Cs", "2a", 0, 0, 0], ["Cs", "2a", 0.3655, 0, 0.0835], ["K", "2a", 0.6233, 0, 0.8741], ["Pa", "2a", 0.9992, 0, 0.4982], ["Pa", "4b", 0.2497, 0.2507, 0.4982], ["S", "2a", 0.2191, 0, 0.6724], ["S", "2a", 0.2563, 0, 0.3202], ["S", "2a", 0.7435, 0, 0.6811], ["S", "2a", 0.777, 0, 0.3139], ["S", "4b", 0.0408, 0.2332, 0.3327], ["S", "4b", 0.4604, 0.2656, 0.6693]], "relaxed_in": "r²SCAN+rVV10", "before_relaxation": {"source": "a calculated one from the Alexandria database", "space_group": "R3m", "cell": {"a": 8.301, "c": 24.791}, "sites": [["Cs", "3a", 0, 0, 0], ["Cs", "3a", 0, 0, 0.3631], ["K", "3a", 0, 0, 0.6178], ["Pa", "9b", 0.1662, 0.8338, 0.8326], ["S", "3a", 0, 0, 0.223], ["S", "3a", 0, 0, 0.7736], ["S", "9b", 0.1491, 0.8509, 0.1101], ["S", "9b", 0.1845, 0.8155, 0.5569]]}}, "notes_on_the_results": {"notes": ["DFT reaches this structure both by itself and after a learned potential has taken the relaxation's first steps. No distortion of lower symmetry was looked for, except any that an order of spins or orbitals brings, so the crystal may be unstable against one.", "The crystal's relaxation began in space group R3m with 14 atoms in the primitive cell, and didn't keep that symmetry.", "Through its 6 S, each Pa shares edges with 4 Pa. That count leaves out Cs and K.", "The magnetic order is undecided, since an order that lay near or below parallel spins in rougher runs has no final run on this structure.", "Any gap is under 0.05 eV. Its Fermi level lies about 0.3 eV above a gap of about 1.5 eV, with 2 electrons between them for every 14 atoms. r²SCAN puts the filled 5f levels of protactinium too high and the empty ones too low, which can close a gap, and then makes its magnetic order unreliable.", "With spin–orbit coupling any gap is at most 0.04 eV."]}, "run_times": {"relaxation_and_ground_state": ["The learned potential PET-MAD, first guess at the structure, which DFT may not use (14 atoms): 15 s on 4 vCPUs (Intel Xeon).", "r²SCAN+rVV10 single point, 2 runs (14 atoms): 16 s (100 k-points, light settings) and 34 s (25 k-points, spin-polarised) on 4 vCPUs (Intel Xeon).", "r²SCAN+rVV10 single point, 15 runs (spin-polarised): from 16 s (14 atoms, 128 k-points, light settings) to 6.9 min (28 atoms, 96 k-points) on 16 vCPUs, summing to 30 min.", "r²SCAN+rVV10 relaxation, 6 runs (spin-polarised): from 40 s (14 atoms, 108 k-points, 6 steps) to 11 min (28 atoms, 48 k-points, 7 steps) on 16 vCPUs (Intel Xeon), summing to 27 min.", "r²SCAN+rVV10 single point (14 atoms, 25 k-points, spin-polarised): 2.1 min on 4 vCPUs (Intel Xeon).", "r²SCAN+rVV10 single point, 2 runs (spin-polarised, light settings): 35 s (14 atoms, 100 k-points) and 81 s (28 atoms, 50 k-points) on 16 vCPUs (Intel Xeon).", "r²SCAN+rVV10 relaxation (14 atoms, 50 k-points, spin-polarised, 5 steps): 2.2 min on 16 vCPUs (Intel Xeon).", "r²SCAN+rVV10 single point with band energies, 2 runs (14 atoms, 210 k-points, spin-polarised): 2.2 min (bands at 29 k-points) and 2.4 min (bands at 261 k-points) on 16 vCPUs (Intel Xeon).", "r²SCAN+rVV10 single point with density of states (14 atoms, 48 k-points, 384-point k-mesh for the density of states, spin-polarised): 8.9 min on 16 vCPUs (Intel Xeon).", "r²SCAN+rVV10+SOC single point with density of states (14 atoms, 48 k-points, 384-point k-mesh for the density of states): 68 min on 16 vCPUs (Intel Xeon).", "r²SCAN+rVV10+SOC single point with band energies (14 atoms, 48 k-points, bands at 21 k-points): 4.1 min on 16 vCPUs (Intel Xeon).", "Together these used 39 vCPU-hours."]}}